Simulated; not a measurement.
{"formula": "RbNaZrBr6", "space_group": "P-31c", "property": "Bader charges", "method": {"name": "r²SCAN+rVV10, with Bader's analysis of the density", "program": "our DFT code", "known_error": "In our tests on over 100 crystals, our DFT code's and VASP's mean charges of an element differed by 0.01 e in the median, and by about 0.3 e at most, in perchlorates, where our DFT code's match a calculation with all the electrons."}, "notes": ["A Bader charge is not an oxidation state: in a salt it's usually smaller, and in an alloy it also counts how the atoms share the space.", "Our own script averages the atoms' charges, and gives any maximum of the density on a bond between two like atoms of a non-metal or metalloid to those atoms.", "The remaining notes are on the crystal's structure and ground state.", "The gap of a halide in r²SCAN+rVV10 is typically 25 to 35% too narrow, by our tests."], "values": {"mean_charges_e": {"Rb": 0.86, "Na": 0.87, "Zr": 2.3, "Br": -0.67}, "mean_basin_volumes_Å3": {"Rb": 29.5, "Na": 9.5, "Zr": 12.7, "Br": 43.0}}, "structure": {"cell": {"a": 7.32, "c": 13.893}, "sites": [["Rb", "2b", 0, 0, 0], ["Na", "2c", "1/3", "2/3", 0.25], ["Zr", "2d", "2/3", "1/3", 0.25], ["Br", "12i", 0.0289, 0.3892, 0.6387]], "relaxed_in": "r²SCAN+rVV10", "starting_structure": "a calculated one from the Alexandria database"}, "ground_state": {"method": "r²SCAN+rVV10", "program": "our DFT code", "energy_above_hull_meV_per_atom": 42, "magnetic_order": "none"}, "notes_on_the_results": {"notes": ["The basins leave out 4% of the cell, where the density is under 0.001 electrons per bohr³."]}, "run_times": {"this_property": ["Our DFT code, r²SCAN+rVV10 single point with Bader charges (18 atoms, 75 k-points): 14 s on 16 vCPUs (Intel Xeon)."]}}